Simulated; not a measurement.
{"formula": "KCu2TeCl8", "space_group": "P-1", "property": "refractive index and optical absorption", "method": {"name": "r²SCAN+rVV10 by independent particles, moved to HSE06's gap, without excitons, local fields, phonons or spin–orbit coupling", "program": "dft", "known_error": "We have no test on magnets, and in our tests on 54 other crystals with direct gaps over 1.2 eV, it missed the refractive index measured below the gap by 3% on average."}, "notes": ["The onsets share the error of HSE06's gap. In our tests on 44 magnetic insulators of 3d metals, HSE06 missed the measured gap, mostly an edge of absorption, by 0.7 eV on average, and was usually too wide.", "The remaining notes are on the crystal's structure and ground state.", "r²SCAN binds monovalent Cu in halides too weakly against divalent Cu and the metal, by 0.3 to 0.5 eV for each Cu atom in our tests against measurement. So it makes the real CuCl, CuBr and CuI unstable, and halides with less Cu too stable.", "Without a U, the gap in r²SCAN+rVV10 of a compound with moments on an open d shell can be several times too narrow.", "r²SCAN+rVV10 can choose the wrong magnetic order, or give one to a crystal that really has none."], "caution": "Some of these results are doubtful; see the notes after them.", "values": {"refractive_index_at_long_wavelengths": 2.32, "electronic_permittivity": 5.4, "refractive_index_at_589_nm": 2.03, "refractive_index_at_589_nm_by_polarisation": {"at 17° from b": 1.9, "at 34° from c": 2.03, "at 10° from a": 2.18}, "birefringence_at_long_wavelengths": 0.572, "birefringence_at_589_nm": 0.281, "abbe_number": null, "onset_of_direct_absorption_at_1_per_μm_eV": 0.9, "onset_above_band_gap_eV": 0.01, "onset_of_direct_absorption_at_10_per_μm_eV": 0.95, "direct_absorption_at_589_nm_per_μm": 2.2, "efficiency_of_an_ideal_solar_cell_0.5_μm_thick_by_direct_absorption_percent": 26.1}, "structure": {"cell": {"a": 6.125, "b": 6.529, "c": 8.498, "alpha": 70.86, "beta": 80.32, "gamma": 82.25}, "sites": [["K", "1a", 0, 0, 0], ["Cu", "2i", 0.4766, 0.5251, 0.8212], ["Te", "1g", 0, 0.5, 0.5], ["Cl", "2i", 0.0943, 0.5062, 0.7862], ["Cl", "2i", 0.1509, 0.8616, 0.3491], ["Cl", "2i", 0.3825, 0.2978, 0.4426], ["Cl", "2i", 0.4909, 0.7703, 0.9584]], "relaxed_in": "r²SCAN+rVV10", "starting_structure": "a calculated one from the Alexandria database"}, "ground_state": {"method": "r²SCAN+rVV10", "program": "dft", "energy_above_hull_meV_per_atom": 53, "magnetic_order": "antiferromagnetic"}, "notes_on_the_results": {"notes": ["Every transition is moved up by 0.59 eV, which makes the least direct gap 0.90 eV, as in HSE06. That is also its band gap, to within 0.02 eV.", "The transition across r²SCAN+rVV10's least direct gap is weak: its Kane energy 2|p|²/m is 0.09 eV, as a mean over polarisations. The first transition at that point whose mean Kane energy is 1 eV or more lies 2.20 eV higher. But absorption is strong just above that gap, so the transition across the least direct gap doesn't describe the edge.", "Some polarisation reaches 1 per μm at 0.90 eV, and at 1.42 eV all of them do, a spread of 0.52 eV. The first polarisation lies at 26° from c and the last at 41° from c, 22° apart.", "Up to 8 eV, the mean ε₂, smoothed by 0.1 eV, has 6 peaks, of which the lowest in energy and the most prominent are 4.5 at 1.0 eV, 3.3 at 3.6 eV, 3.4 at 4.7 eV and 4.4 at 6.6 eV.", "Light of 589 nm lies above the direct gap, so the index there is the real part of a complex one, which we haven't tested and which can change fast with the wavelength. The mean index rises by 0.3224 from 656 to 486 nm, for an Abbe number of 3.2, which doesn't count, since the crystal absorbs at or near those wavelengths.", "Sunlight (AM1.5G) offers 52.1 mA/cm² above the band gap of 0.89 eV, of which a film 500 nm thick on a mirror, with no reflection at its front, absorbs 47.3. With only the radiative loss of a perfect absorber with that gap, a film's efficiency would be 26.1%. That is as uncertain as the absorption near the edge.", "The shift exceeds the gap that it corrects, so the strength of the absorption near the edge is uncertain. Where that absorption is strong, the index is uncertain too, even at long wavelengths. In a magnet one shift for all transitions is crude, and those within an ion's own shell, which colour many such crystals, are missing. If p, d or f levels of Te form a band edge, spin–orbit coupling mixes them, which can brighten a weak or forbidden transition, though not one that parity forbids, and can shrink the spread between polarisations."]}, "run_times": {"this_property": ["HSE06 single point with band energies, 3 runs (24 atoms, 18 k-points, bands at 7 k-points, spin-polarised): 83 s to 2.2 min each on 32 vCPUs (Intel Xeon), summing to 5.5 min.", "PBEsol+U single point, 2 runs (24 atoms, 6 k-points, spin-polarised): 30 to 37 s each on 4 vCPUs (Intel Xeon).", "PBEsol+U search for the lowest filling of the orbitals (24 atoms, 6 k-points, spin-polarised, light settings): 39 s on 4 vCPUs (Intel Xeon).", "r²SCAN+rVV10 single point with independent-particle optics (24 atoms, 72 k-points, 233 bands, k·p interpolation between the k-points, spin-polarised): 85 s on 16 vCPUs (AMD EPYC).", "r²SCAN+rVV10 single point with independent-particle optics (24 atoms, 72 k-points, 1 k-point for the optics, 31 empty bands, spin-polarised): 3.7 min on 16 vCPUs (Intel Xeon).", "Together these used 4.4 vCPU-hours."]}}